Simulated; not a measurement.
{"formula": "Fe4Rh5Pd2", "space_group": "C2/m", "property": "orbital make-up of the electronic states", "method": {"name": "r²SCAN, with Löwdin's projections of the states", "program": "our DFT code", "known_error": "In our tests on 61 crystals, our DFT code and VASP agreed within 0.05 eV on a centre and 1 point on a share nine times in ten, but another choice of orbitals often changes a share by 10 to 60% of itself, and typically moves a centre by 0.1 eV, or by 0.3 for an early metal's d and 0.7 for a metal's p."}, "notes": ["Our DFT code projects the states on free atoms' orbitals, made orthogonal by Löwdin's method, and our own script averages over energy, so counts and shares are approximate.", "A shell's centre is the mean energy of the middle 80% of its filled states, over all its element's atoms, and its marks are the means around their 10% and 90% points. Its count includes its share of the bonds, so a formally empty shell has one too.", "Energies are from the Fermi level, and states are counted down to −12 eV. A shell may have gaps between its marks, so its centre is a mean and needn't be a level. Weight in a distant band can pull a mark far out, and the centre too.", "Densities of states are of both spins, and are converged to about 5%, except beside narrow peaks and in dips. Those at the Fermi level are averaged over about 0.1 eV, so beside a steep edge they take in its tail.", "The rest of the states lies in shells that aren't named, such as most elements' outer s, or in no orbital, as between the atoms. Most metals' empty p shells aren't projected on, so their neighbours' counts and shares take in part of that weight.", "The remaining notes are on the crystal's structure and ground state.", "r²SCAN puts the magnetic metals Cr, Fe and Co too low in energy beside many of their compounds, so one that has been made can seem unstable, most of all where that element is among its competing phases.", "r²SCAN can give a metal moments that are too large, or that the real one lacks, and can choose the wrong order."], "caution": "The crystal's structure or ground state is in some doubt; see the notes after the results.", "structure": {"cell": {"a": 14.025, "b": 4.157, "c": 5.22, "beta": 93.16}, "sites": [["Fe", "4i", 0.1816, 0, 0.9224], ["Fe", "4i", 0.4614, 0, 0.2699], ["Rh", "2a", 0, 0, 0], ["Rh", "4i", 0.2804, 0, 0.3415], ["Rh", "4i", 0.3615, 0, 0.839], ["Pd", "4i", 0.0949, 0, 0.4817]], "relaxed_in": "r²SCAN", "starting_structure": "a calculated one from the Alexandria database"}, "values": {"filled_shells": {"Fe 3d": {"electrons_per_atom": 6.4, "centre_eV": -3.63, "lower_mark_eV": -5.4, "upper_mark_eV": -1.2}, "Rh 4d": {"electrons_per_atom": 8.3, "centre_eV": -2.71, "lower_mark_eV": -5.1, "upper_mark_eV": -0.8}, "Pd 4d": {"electrons_per_atom": 9.3, "centre_eV": -3.21, "lower_mark_eV": -5.2, "upper_mark_eV": -1.0}}, "states_at_the_fermi_level_per_eV_per_atom": 0.61, "mean_states_per_eV_per_atom_in_ranges_from_the_fermi_level": {"−1.5 to 0 eV": 1.1, "−0.3 to 0 eV": 0.67, "0 to 0.3 eV": 0.56, "0 to 1.5 eV": 0.85}, "shares_at_the_fermi_level_percent": {"Rh 4d": 38, "Fe 3d": 31, "Pd 4d": 14, "the rest": 16}, "states_at_the_fermi_level_per_eV_per_atom_of_its_element": {"Fe 3d": 0.53, "Rh 4d": 0.51, "Pd 4d": 0.47}}, "ground_state": {"method": "r²SCAN", "program": "our DFT code", "energy_above_hull_meV_per_atom": 85, "magnetic_order": "ferromagnetic"}, "notes_on_the_results": {"notes": ["Within 1.5 eV of the Fermi level the density of states, per eV and atom and averaged over about 0.1 eV, is highest (1.32) at −0.95 eV. Within 1.5 eV of the Fermi level it is lowest (0.54) at +0.15 eV.", "The remaining notes are on the crystal's structure and ground state.", "The ground state leaves out spin–orbit coupling, which is strong on Rh, and can change or remove the moments, and with them the order and any gap."]}, "run_times": {"this_property": ["Our DFT code, r²SCAN single point with density of states (11 atoms, 567 k-points, 3,757-point k-mesh for the density of states, spin-polarised): 4.1 min on 16 vCPUs (Intel Xeon)."]}}